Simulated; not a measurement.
{"formula": "V", "space_group": "Im-3m", "property": "the elastic constants, and the bulk, shear and Young's moduli", "method": {"name": "small strains, starting from the crystal as relaxed in vdW-DF2", "program": "VASP 6.6.1", "run_in": "vdW-DF2", "as_run": ["VASP strained the relaxed crystal, in vdW-DF2."], "in_general": "The cell is strained slightly along each independent direction, its atoms are relaxed, and the elastic constants are read from the stresses, in the ground state's own method and magnetic order. The moduli are Hill's means for a dense polycrystal at 0 K. They say how a perfect crystal gives at first, and nothing of when it yields or breaks. Our DFT code, VASP or ABINIT gives the forces and stresses, and our own scripts fit the constants to them. Outside our DFT code they also relax the atoms, and they correct VASP's stress for its cutoff."}, "notes": ["VASP strained the relaxed crystal, in vdW-DF2."], "caution": "Some of these results are doubtful; see the notes after them.", "values": {"bulk_modulus_in_GPa": 168, "shear_modulus_in_GPa": 21, "Young's_modulus_in_GPa": 61}, "structure": {"cell": {"a": 3.043}, "sites": [["V", "2a", 0, 0, 0]], "relaxed_in": "vdW-DF2", "starting_structure": "a measured one from the Crystallography Open Database"}, "notes_on_the_results": {"notes": ["Elastic constants in GPa (atoms relaxed under strains of about 2%): C₁₁ = 235, C₁₂ = 134, C₄₄ = 10.8.", "A polycrystal, by Hill's mean: bulk modulus 168 GPa, shear modulus 21.3 GPa, Young's modulus 61.2 GPa, Poisson's ratio 0.44. The crystal is so anisotropic that the mean is only a rough guide, since Reuss's and Voigt's bounds put the shear modulus between 15.7 and 26.8 GPa."]}, "run_times": {"this_calculation": ["The learned potential PET-OMat, finite-difference Hessian to precondition DFT's relaxation, 2 runs (1 atom): 1 to 2 s each on 4 vCPUs (AMD EPYC).", "VASP, vdW-DF2 relaxation in a fixed cell for the elastic constants, 2 runs (1 atom, 31×31×31 k-mesh, 1 step): 1.7 to 1.8 min each on 16 vCPUs.", "Together these used 55 vCPU-minutes."]}}